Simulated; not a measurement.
{"formula": "Ta4Nb3Cr", "space_group": "P4/mmm", "property": "magnetic ground state among collinear orders", "method": {"name": "r²SCAN", "program": "dft", "known_error": "On metals of V to Ni other than oxides and halides in our tests, it told rightly whether a magnet has a net moment or is an antiferromagnet in 82 of 96, made strong magnets' net moments 14% too large on average, and gave moments to 13 of 22 that have no magnetic order. Its competing phases and elements may have used any of our builds. Put on one zero, their energies agreed within 0.13 meV per atom in nine of ten, but about one magnetic run in fifty ended in another state."}, "notes": ["The moments are spins alone, and a site's is that within a sphere whose radius is about 0.4 of its atom's shortest bond.", "A label such as Ta2 counts that element's sites, in the structure's order.", "The values with spin–orbit coupling rest on a further run, with no atom moved and the spins started along c. All the others leave it out.", "r²SCAN puts the magnetic metals Cr, Fe and Co too low in energy beside many of their compounds, so one that has been made can seem unstable, most of all where that element is among its competing phases.", "Plain r²SCAN's moments in the antiferromagnetic metals that we tested were about right where the measured ones are large, but 1 to 2 μB too high where those are about 2 μB or less. Plain r²SCAN also gives moments, small or large, to many metals that have no magnetic order."], "caution": "Some of these results are doubtful; see the notes after them.", "structure": {"cell": {"a": 3.239, "c": 13.161}, "sites": [["Ta", "2g", 0, 0, 0.1293], ["Ta", "2g", 0, 0, 0.3865], ["Nb", "1c", 0.5, 0.5, 0], ["Nb", "2h", 0.5, 0.5, 0.2561], ["Cr", "1d", 0.5, 0.5, 0.5]], "relaxed_in": "r²SCAN", "starting_structure": "a calculated one from the Alexandria database"}, "values": {"magnetic_order": "antiferromagnetic", "kind_of_order_is_decided_in_this_method": false, "net_moment_μB_per_formula_unit": 0.0, "site_moments_μB": {"Ta2": [0.12, -0.12], "Cr": [1.07, -1.07]}, "with_spin_orbit": {"sizes_of_spin_moments_μB": {"Cr": 1.06}}, "without_it_on_the_same_k_points": {"sizes_of_spin_moments_μB": {"Cr": 1.02}}, "list_of_orders": [{"order": "parallel spins", "energy_meV_per_magnetic_atom": 0}, {"order": "the ground state's order (spins opposed in none of the Cr–Cr pairs at 3.24 Å, none at 4.58 Å and all at 13.17 Å)", "energy_meV_per_magnetic_atom": 5.0}, {"order": "spins opposed in 1/4 of the Cr–Cr pairs at 3.24 Å, half at 4.58 Å and none at 13.17 Å", "energy_meV_per_magnetic_atom": 11.5}, {"order": "spins opposed in half of the Cr–Cr pairs at 3.24 Å, all at 4.58 Å and none at 13.17 Å", "energy_meV_per_magnetic_atom": 19.9}, {"order": "spins opposed in all of the Cr–Cr pairs at 3.24 Å, none at 4.58 Å and none at 13.17 Å", "energy_meV_per_magnetic_atom": 47}]}, "ground_state": {"method": "r²SCAN", "program": "dft", "energy_above_hull_meV_per_atom": 60}, "notes_on_the_results": {"notes": ["By their coarse meshes of k-points, the list's energies can be several meV off.", "The magnetic order is undecided, since the lowest states are too close to rank with confidence. One of them has a net moment of 1.0 μB per formula unit, and the values are for another. Spins are parallel out to 12.96 Å, and opposed in all of the Cr–Cr pairs at 13.16 Å and in none at 13.35 Å. The spins form alternating (001) layers, 13.2 Å apart.", "This is the lowest state found from 13 collinear starts. The list's distances and energies, per Cr, are from rougher runs with fewer k-points, on the structure relaxed from parallel spins. With the two compared states relaxed and with the full k-points, this state lies 3.0 meV per Cr below parallel spins. The list leaves out further states, from +22 up."]}}